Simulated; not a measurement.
{"formula": "MnIr5Al4", "space_group": "P4/mmm", "property": "Mössbauer parameters", "of": {"nucleus": "193Ir"}, "method": {"name": "r²SCAN", "program": "dft", "known_error": "These runs use the DFT code's usual PAW data, as the ground state did."}, "notes": ["The hyperfine field rests on the calculated magnetic order, leaves out its orbital and dipolar parts, which can be as large, and isn't given as a value. It has hardly been tested at this nucleus, and may be several times off.", "Spin–orbit coupling is left out, which can move the gradients at and beside Ir. In our tests it moved some heavy elements' by next to nothing, and Bi's in Bi₂Se₃ by over half.", "The gradients are those of the magnetic state, whose order, uneven filling of the orbitals or slight distortion can give a site a gradient or an asymmetry that the structure's symmetry forbids.", "The remaining notes are on the crystal's structure and ground state.", "r²SCAN can give a metal moments that are too large, or that the real one lacks, and can choose the wrong order."], "caution": "Some of these results are doubtful; see the notes after them.", "structure": {"cell": {"a": 3.001, "c": 15.058}, "sites": [["Mn", "1a", 0, 0, 0], ["Ir", "1d", 0.5, 0.5, 0.5], ["Ir", "2h", 0.5, 0.5, 0.106], ["Ir", "2h", 0.5, 0.5, 0.3028], ["Al", "2g", 0, 0, 0.1995], ["Al", "2g", 0, 0, 0.4]], "relaxed_in": "r²SCAN", "starting_structure": "a calculated one from the Alexandria database"}, "values": {"sites": {"Ir1": {"isomer_shift_mm_per_s": -0.5, "quadrupole_splitting_mm_per_s": -0.7, "Vzz_1e21_V_per_m2": -4.51, "asymmetry": 0, "Vzz_axis": "along c", "contact_hyperfine_field_T": null}, "Ir2": {"isomer_shift_mm_per_s": -0.28, "quadrupole_splitting_mm_per_s": 1.14, "Vzz_1e21_V_per_m2": 7.42, "asymmetry": 0, "Vzz_axis": "along c", "contact_hyperfine_field_T": null}, "Ir3": {"isomer_shift_mm_per_s": -0.51, "quadrupole_splitting_mm_per_s": -0.64, "Vzz_1e21_V_per_m2": -4.15, "asymmetry": 0, "Vzz_axis": "along c", "contact_hyperfine_field_T": null}}, "mean_isomer_shift_mm_per_s": -0.42}, "ground_state": {"method": "r²SCAN", "program": "dft", "energy_above_hull_meV_per_atom": 9, "magnetic_order": "antiferromagnetic"}, "notes_on_the_results": {"notes": ["The parameters are for atoms at rest. Velocities are for the γ ray of 73 keV. The splitting has the sign of eQVzz, for the ground level's tabulated quadrupole moment Q of +751 mb (Stone, IAEA, INDC(NDS)-0833, 2021). A site's number counts its element's sites in the structure's order.", "At Ir1, a coarser mesh of k-points changes the quadrupole splitting by 0.10 mm/s.", "At Ir1 the calculation gives a contact hyperfine field of zero.", "At Ir2 the calculation gives a contact hyperfine field of size 86.9 T.", "At Ir3, a coarser mesh of k-points changes the quadrupole splitting by 0.03 mm/s.", "At Ir3 the calculation gives a contact hyperfine field of size 1.3 T.", "By Löwdin's projections in the DFT code, Ir1's d orbitals hold 8.18 electrons, and dxy + dx²−y² − (dxz + dyz)/2 − dz² is 0.00, with z along the axis of Vzz; Ir2's d orbitals hold 8.21 electrons, and dxy + dx²−y² − (dxz + dyz)/2 − dz² is +0.01, with z along the axis of Vzz; Ir3's d orbitals hold 8.19 electrons, and dxy + dx²−y² − (dxz + dyz)/2 − dz² is 0.00, with z along the axis of Vzz. These counts move charge from anions to cations, so they compare only between sites with like neighbours, and to about 0.03 electron. A positive imbalance makes Vzz more positive, but uneven p orbitals, which aren't counted, often outweigh it.", "The isomer shift is against Ir metal, from the density at the nucleus by a straight line that is fitted to the measured shifts of 7 sites. So few sites make the known error itself unsure, and five of them are complex ions, which we calculated in salts of our own choice."]}, "run_times": {"this_property": ["r²SCAN single point with electric field gradients (20 atoms, 900 k-points, spin-polarised): 3.2 min on 16 vCPUs (Intel Xeon).", "r²SCAN single point with electric field gradients on a coarser k-mesh as a check (20 atoms, 324 k-points, spin-polarised): 4.4 min on 4 vCPUs (Intel Xeon).", "r²SCAN single point (20 atoms, 324 k-points, spin-polarised): 50 s on 16 vCPUs (AMD EPYC).", "Together these used 83 vCPU-minutes."]}}